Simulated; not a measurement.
{"formula": "Rb2TlNpF8", "space_group": "I-4m2", "property": "Bader charges", "method": {"name": "r²SCAN+U (U = 1 eV on Np), with Bader's analysis of the density", "program": "our DFT code", "known_error": "In our tests on over 100 crystals, our DFT code's and VASP's mean charges of an element differed by 0.01 e in the median, and by about 0.3 e at most, in perchlorates, where our DFT code's match a calculation with all the electrons."}, "notes": ["A Bader charge is not an oxidation state: in a salt it's usually smaller, and in an alloy it also counts how the atoms share the space.", "Our own script averages the atoms' charges, and gives any maximum of the density on a bond between two like atoms of a non-metal or metalloid to those atoms.", "The values leave out spin–orbit coupling.", "The remaining notes are on the crystal's structure and ground state.", "The ground state's moments on neptunium are the spins alone, without the orbital moments that spin–orbit coupling brings. The real moments on neptunium, and their order, may be quite different, or they may vanish.", "r²SCAN+U can choose the wrong magnetic order, or give one to a crystal that really has none."], "caution": "The crystal's structure or ground state is in some doubt; see the notes after the results.", "structure": {"cell": {"a": 6.163, "c": 12.03}, "sites": [["Rb", "2a", 0, 0, 0], ["Rb", "2c", 0, 0.5, 0.25], ["Tl", "2b", 0, 0, 0.5], ["Np", "2d", 0, 0.5, 0.75], ["F", "16j", 0.2056, 0.2936, 0.6452]], "relaxed_in": "r²SCAN+U (U = 1 eV on Np)", "starting_structure": "a calculated one from the Alexandria database"}, "values": {"mean_charges_e": {"Rb": 0.92, "Tl": 0.93, "Np": 3.07, "F": -0.73}, "mean_basin_volumes_Å3": {"Rb": 25.3, "Tl": 29.2, "Np": 14.3, "F": 15.4}}, "ground_state": {"method": "r²SCAN+U", "program": "our DFT code", "energy_above_hull_meV_per_atom": 61, "magnetic_order": "ferromagnetic", "kind_of_order_is_decided_in_this_method": false}, "notes_on_the_results": {"notes": ["The basins leave out 5% of the cell, where the density is under 0.001 electrons per bohr³.", "The remaining notes are on the crystal's structure and ground state.", "The magnetic order is undecided, since the lowest states are too close to rank with confidence.", "The gap depends on the order: in r²SCAN+U and on the same k-points, another state, with opposed spins and no net moment, has a gap that is 0.10 eV wider."]}, "run_times": {"this_property": ["Our DFT code, r²SCAN+U single point with Bader charges (12 atoms, 200 k-points, spin-polarised): 89 s on 4 vCPUs (Intel Xeon)."]}}